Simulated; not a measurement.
{"formula": "HfTiP2", "space_group": "P-3m1", "property": "relaxed structure and formation energy", "method": {"name": "r²SCAN", "program": "dft", "known_error": "On compounds other than oxides and halides in our tests, it missed measured formation enthalpies by 0.06 eV per atom and volumes by 1.6% on average. Its competing phases and elements may have used any of our builds. Put on one zero, their energies agreed within 0.13 meV per atom in nine of ten, but about one magnetic run in fifty ended in another state."}, "notes": ["A learned potential took the relaxation's first steps, and DFT finished it. No distortion of lower symmetry was looked for, except any that an order of spins or orbitals brings, so the crystal may be unstable against one.", "The values with spin–orbit coupling rest on a further run, with no atom moved. All the others leave it out.", "The hull is built from a list of measured and predicted phases of these elements, in the same method. Most of those were relaxed by a learned potential and then loosely by DFT, which in a few left the potential's cell as it was.", "In our tests the cohesive energies of 22 transition metals missed by 0.4 eV per atom on average, and a compound carries its elements' errors in proportion.", "The states at the Fermi level are averaged over about 0.1 eV.", "A label such as P1 counts that element's sites, in the structure's order.", "The formation energy is relative to hcp Hf, ω-Ti (lower in r²SCAN than its usual form) and black P (measured enthalpies usually start from red P or else from white P, which lies higher)."], "values": {"formation_energy_eV_per_atom": -1.366, "energy_above_hull_meV_per_atom": 9, "cohesive_energy_eV_per_atom": 5.82, "band_gap_eV": 0.0, "states_at_fermi_level_per_eV_per_atom": 0.32, "unenhanced_sommerfeld_coefficient_mJ_per_K2_per_mol_of_atoms": 0.75, "density_g_per_cm3": 7.14, "volume_Å3_per_atom": 16.76, "magnetic_order": "none", "formation_energy_with_spin_orbit_eV_per_atom": -1.365, "band_gap_with_spin_orbit_eV": 0.0, "states_at_fermi_level_with_spin_orbit_per_eV_per_atom": 0.32, "dimensions_of_bonding": 3, "is_polar": false, "nearest_neighbours_Å": {"Ti–P": 2.45, "Hf–P": 2.55}, "neighbours": {"Hf": "6 P (3 at 2.55 and 3 at 2.65 Å), 1 Ti at 3.21 Å and 9 Hf (6 at 3.59 and 3 at 3.62 Å) [HfP₆ octahedron, angles 85 to 93°]", "Ti": "6 P (3 at 2.45 and 3 at 2.59 Å), 1 Hf at 3.21 Å and 3 Ti at 3.35 Å [TiP₆ octahedron, angles 88 to 94°]", "P1": "6 Hf at 2.55 Å", "P2": "6 Ti at 2.45 Å", "P3": "3 Ti at 2.59 Å and 3 Hf at 2.65 Å"}, "lowest_mixture_of_other_formulas": [{"formula": "HfP", "space_group": "P6_3/mmc", "share_of_atoms": 0.5, "formation_energy_eV_per_atom": -1.437, "structure_is_from": "the Materials Project"}, {"formula": "TiP", "space_group": "P6_3/mmc", "share_of_atoms": 0.5, "formation_energy_eV_per_atom": -1.314, "structure_is_from": "the Materials Project"}], "energy_above_that_mixture_meV_per_atom": 9}, "structure": {"cell": {"a": 3.589, "c": 12.018}, "sites": [["Hf", "2d", "1/3", "2/3", 0.1237], ["Ti", "2d", "1/3", "2/3", 0.3907], ["P", "1a", 0, 0, 0], ["P", "1b", 0, 0, 0.5], ["P", "2d", "1/3", "2/3", 0.7383]], "relaxed_in": "r²SCAN", "before_relaxation": {"source": "a calculated one from the Open Quantum Materials Database", "space_group": "P-3m1", "cell": {"a": 3.585, "c": 12.046}, "sites": [["Hf", "2d", "1/3", "2/3", 0.124], ["Ti", "2d", "1/3", "2/3", 0.3911], ["P", "1a", 0, 0, 0], ["P", "1b", 0, 0, 0.5], ["P", "2d", "1/3", "2/3", 0.737]]}}, "notes_on_the_results": {"notes": ["Through its 6 P, Hf shares a face with 1 Ti, edges with 9 Hf, and corners with 3 Hf (Hf–P–Hf 180°) and 6 Ti. Through its 6 P, Ti shares a face with 1 Hf, edges with 9 Ti, and corners with 6 Hf and 3 Ti (Ti–P–Ti 180°).", "Another structure of this formula, one from OQMD in space group P6_3mc, lies 4 meV per atom below the crystal, which counts as a tie, and has nearly the same volume.", "No lower state came from starting with parallel spins."]}, "run_times": {"relaxation_and_ground_state": ["The learned potential PET-MAD, first guess at the structure, which DFT may not use (8 atoms): 16 s on 4 vCPUs (AMD EPYC).", "r²SCAN single point, 5 runs (8 atoms): from 9 s (98 k-points, spin-polarised) to 23 s (784 k-points) on 4 vCPUs (Intel Xeon), summing to 80 s.", "r²SCAN relaxation (8 atoms, 324 k-points, 4 steps): 5 s on 16 vCPUs (AMD EPYC).", "r²SCAN single point with band energies (8 atoms, 450 k-points, bands at 182 k-points): 6 s on 16 vCPUs (AMD EPYC).", "r²SCAN single point with density of states (8 atoms, 192 k-points, 1,536-point k-mesh for the density of states): 17 s on 4 vCPUs (Intel Xeon).", "r²SCAN+SOC single point with density of states (8 atoms, 192 k-points, 1,536-point k-mesh for the density of states): 14 s on 16 vCPUs (AMD EPYC).", "Together these used 14 vCPU-minutes."]}}